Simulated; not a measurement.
{"formula": "Ba4P2Se", "space_group": "I4_1/amd", "property": "band gap under pressure", "method": {"name": "r²SCAN+rVV10, from cells of slightly less and more volume with the shape and atoms relaxed, at 0 K", "program": "dft", "known_error": "In our tests of r²SCAN on nine mostly stiff crystals without moments, the gap's dE/d ln V was on average 1.0 eV from the measured one and its dE/dP 7 meV per GPa, though a soft crystal's error per GPa can be many times that."}, "caution": "Some of these results are doubtful; see the notes after them.", "values": {"gap_slope_with_pressure_meV_per_GPa": -19.9, "gap_slope_with_log_volume_eV": 0.4, "least_direct_gap_slope_with_log_volume_eV": 0.4, "hydrostatic_bulk_modulus_GPa": 20.1}, "structure": {"origin_choice": 2, "cell": {"a": 10.159, "c": 10.471}, "sites": [["Ba", "16h", 0, 0.0616, 0.7106], ["P", "8c", 0, 0, 0], ["Se", "4b", 0, 0.25, 0.375]], "relaxed_in": "r²SCAN+rVV10", "starting_structure": "a calculated one from the Alexandria database"}, "ground_state": {"method": "r²SCAN+rVV10", "program": "dft", "energy_above_hull_meV_per_atom": 86, "band_gap_eV": 1.02, "magnetic_order": "none"}, "notes_on_the_results": {"notes": ["With 2% less and more volume (steps of 0.02 in ln V), and the shape and atoms relaxed, the pressure changes by +0.43 and −0.38 GPa, which is a bulk modulus of 20.1 GPa. Each 1% of volume changes a by 0.14% and c by 0.71%.", "The r²SCAN+rVV10 gap changes by −8 meV when squeezed and by +8 meV when stretched, so dE/d ln V is 0.40 eV and dE/dP is −19.9 meV per GPa.", "The gap stays direct, so the least direct gap has nearly the same slope.", "A slope of under 1 eV in the volume is within the method's error, so even its sign is unsure.", "The remaining notes are on the crystal's structure and ground state.", "At its size, the gap in r²SCAN+rVV10 is typically 20 to 40% too narrow, by our tests, and can be under half the real one."]}, "run_times": {"this_property": ["r²SCAN+rVV10 relaxation in a fixed cell, 7 runs (14 atoms, 72 k-points): from 8 s (1 step) to 16 s (4 steps) on 16 vCPUs (AMD EPYC), summing to 74 s.", "r²SCAN+rVV10 single point with band energies, 3 runs (14 atoms, 3×3×3 k-mesh, bands at 9 k-points): 12 to 14 s each on 4 vCPUs (AMD EPYC), summing to 40 s.", "Together these used 22 vCPU-minutes."]}}